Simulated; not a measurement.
{"formula": "W(BO3)2", "space_group": "C2/m", "property": "orbital make-up of the electronic states", "method": {"name": "r²SCAN+rVV10, with Löwdin's projections of the states", "program": "our DFT code", "known_error": "In our tests on 61 crystals, our DFT code and VASP agreed within 0.05 eV on a centre and 1 point on a share nine times in ten, but another choice of orbitals often changes a share by 10 to 60% of itself, and typically moves a centre by 0.1 eV, or by 0.3 for an early metal's d and 0.7 for a metal's p."}, "notes": ["Our DFT code projects the states on free atoms' orbitals, made orthogonal by Löwdin's method, and our own script averages over energy, so counts and shares are approximate.", "A shell's centre is the mean energy of the middle 80% of its filled states, over all its element's atoms, and its marks are the means around their 10% and 90% points. Its count includes its share of the bonds, so a formally empty shell has one too.", "What a shell has below the lowest energy that is counted, as in the 2s bands of N, O and F, is left out, so its count can be short.", "Energies are from the valence-band top, and states are counted down to −12 eV. A shell may have gaps between its marks, so its centre is a mean and needn't be a level. Weight in a distant band can pull a mark far out, and the centre too.", "The shares of the highest filled and the lowest empty state are means over any states that are degenerate with them. Those within 0.3 eV can differ, since a flatter band nearby can outweigh that state.", "The rest of the states lies in shells that aren't named, such as most elements' outer s, or in no orbital, as between the atoms. Most metals' empty p shells aren't projected on, so their neighbours' counts and shares take in part of that weight.", "These states are calculated without spin–orbit coupling, which would split W 5d.", "The remaining notes are on the crystal's structure and ground state.", "The gap in r²SCAN+rVV10 is typically 20 to 30% too narrow, by our tests."], "structure": {"cell": {"a": 8.718, "b": 5.022, "c": 4.888, "beta": 97.68}, "sites": [["W", "2a", 0, 0, 0], ["B", "4i", 0.3392, 0, 0.2285], ["O", "4i", 0.185, 0, 0.2549], ["O", "8j", 0.0847, 0.2653, 0.7897]], "relaxed_in": "r²SCAN+rVV10", "starting_structure": "a calculated one from the Alexandria database"}, "values": {"filled_shells": {"W 5d": {"electrons_per_atom": 3.1, "centre_eV": -5.44, "lower_mark_eV": -8.3, "upper_mark_eV": -3.0}, "B 2p": {"electrons_per_atom": 1.0, "centre_eV": -5.22, "lower_mark_eV": -7.6, "upper_mark_eV": -2.8}, "O 2p": {"electrons_per_atom": 4.9, "centre_eV": -3.54, "lower_mark_eV": -7.4, "upper_mark_eV": -1.0}}, "shares_within_0.3_eV_of_the_valence_band_top_percent": {"O 2p": 99}, "shares_within_0.3_eV_of_the_conduction_band_bottom_percent": {"W 5d": 70, "B 2p": 16, "O 2p": 11, "the rest": 3}, "shares_of_the_highest_filled_state_percent": {"O 2p": 100}, "shares_of_the_lowest_empty_state_percent": {"W 5d": 72, "B 2p": 18, "O 2p": 7, "the rest": 3}}, "ground_state": {"method": "r²SCAN+rVV10", "program": "our DFT code", "energy_above_hull_meV_per_atom": 126, "magnetic_order": "none"}, "run_times": {"this_property": ["Our DFT code, r²SCAN+rVV10 single point with density of states (9 atoms, 180 k-points, 2,028-point k-mesh for the density of states): 15 s on 16 vCPUs (AMD EPYC)."]}}